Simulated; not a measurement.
{"formula": "Nd(ClO4)3", "space_group": "P6_3/m", "property": "effective masses", "method": {"name": "r²SCAN without spin–orbit coupling or phonons, as the bare bands' conductivity masses, averaged over each edge's carriers at 300 K", "program": "Our DFT code and BoltzTraP2 26.3.1"}, "notes": ["A carrier's mass is the harmonic mean over directions.", "The distance to the next band is the least at one k-point, among the states within 0.1 eV of the edge.", "A density-of-states mass gives the effective density of states at 300 K, and can lie under the conductivity mass where a band isn't parabolic.", "Real 4f levels, which are left out, can lie within the gap, and then take the place of a band edge.", "The remaining notes are on the crystal's structure and ground state.", "Nd is calculated as trivalent, with its 4f electrons held in the core, so their moment and levels are left out. Its PAW file is pslibrary's, regenerated with an added f projector that was set by agreement with VASP.", "The gap in r²SCAN is usually too narrow, but the 4f levels that are left out, above all Pr's and Tb's, can really lie inside a wide gap, and make the real one narrower still."], "caution": "Some of these results are doubtful; see the notes after them.", "structure": {"cell": {"a": 9.337, "c": 5.843}, "sites": [["Nd", "2c", "1/3", "2/3", 0.25], ["Cl", "6h", 0.3858, 0.0935, 0.25], ["O", "6h", 0.0253, 0.469, 0.25], ["O", "6h", 0.2122, 0.0165, 0.25], ["O", "12i", 0.1992, 0.7447, 0.5495]], "relaxed_in": "r²SCAN", "starting_structure": "a measured one from the Crystallography Open Database"}, "values": {"electron_mass_mₑ": 1.3, "electron_masses_by_direction_mₑ": {"in the ab plane": 2.0, "along c": 0.74}, "electron_density_of_states_mass_mₑ": 2.1, "effective_density_of_conduction_states_at_300_K_per_cm3": 7.8e+19, "conduction_bottom_at": "Γ", "distance_to_the_next_conduction_band_eV": 0.0, "hole_mass_mₑ": 14, "hole_masses_by_direction_mₑ": {"in the ab plane": 31, "along c": 6.6}, "hole_density_of_states_mass_mₑ": 12, "effective_density_of_valence_states_at_300_K_per_cm3": 1e+21, "valence_top_at": "K", "distance_to_the_next_valence_band_eV": 0.0}, "ground_state": {"method": "r²SCAN", "program": "our DFT code", "energy_above_hull_meV_per_atom": 106, "magnetic_order_without_4f_moments": "none"}, "notes_on_the_results": {"notes": ["Two bands meet at the conduction bottom, to within 5 meV.", "The remaining notes are on the crystal's structure and ground state.", "Learned potentials relaxed some other structures of this formula and put them higher, and DFT didn't calculate them, so one may still be lower."], "on_the_method": {"known_error": "We have no test on bands as narrow as its holes', whose masses depend strongly on the functional, and whose real carriers often hop as small polarons."}}, "run_times": {"this_property": ["Our DFT code, r²SCAN single point with band energies, 5 runs (32 atoms, 36 k-points): from 9 s (bands at 20 k-points) to 44 s (bands at 320 k-points) on 16 vCPUs (AMD EPYC), summing to 2.3 min.", "BoltzTraP2, band interpolation and Boltzmann transport (32 atoms, 17 bands, 217 irreducible k-points): 7 s on 4 vCPUs (Intel Xeon).", "Together these used 38 vCPU-minutes."]}}